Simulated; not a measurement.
{"formula": "Cs2CdSn", "space_group": "Cmcm", "property": "Mössbauer parameters", "of": {"nucleus": "119Sn"}, "method": {"name": "r²SCAN", "program": "dft", "known_error": "In our tests its isomer shifts missed 27 measured ones by 0.12 mm/s on average, and its splittings were typically a quarter off, and too large for tin(II)."}, "notes": ["The parameters are for atoms at rest. Velocities are for the γ ray of 23.87 keV. The splitting has the sign of eQVzz, for the excited level's tabulated quadrupole moment Q of −132 mb (Stone, IAEA, INDC(NDS)-0833, 2021).", "The isomer shift is against CaSnO₃ or SnO₂, from the density at the nucleus by a straight line that is fitted to the measured shifts of 27 sites. How well it ranks similar crystals hasn't been tested.", "Spin–orbit coupling is left out, which can move the gradients at and beside Sn. In our tests it moved some heavy elements' by next to nothing, and Bi's in Bi₂Se₃ by over half.", "Where the asymmetry is near 1, the signs and Vzz's axis say little."], "caution": "The crystal's structure or ground state is in some doubt; see the notes after the results.", "values": {"sites": {"Sn": {"isomer_shift_mm_per_s": 2.08, "quadrupole_splitting_mm_per_s": 0.43, "Vzz_1e21_V_per_m2": -4.63, "asymmetry": 0.83, "Vzz_axis": "along a"}}}, "structure": {"cell": {"a": 12.085, "b": 8.813, "c": 7.034}, "sites": [["Cs", "8g", 0.1674, 0.3516, 0.25], ["Cd", "4a", 0, 0, 0], ["Sn", "4c", 0, 0.757, 0.25]], "relaxed_in": "r²SCAN", "starting_structure": "a calculated one from the Open Quantum Materials Database"}, "ground_state": {"method": "r²SCAN", "program": "dft", "energy_above_hull_meV_per_atom": 0, "magnetic_order": "none"}, "notes_on_the_results": {"notes": ["By Löwdin's projections, Sn's valence shell holds 1.61 s and 3.50 p electrons, of which the p orbital along the axis of Vzz holds 1.21 electrons, and the two across it 1.15 each on average. These counts move charge from anions to cations, so they compare only between sites with like neighbours, and to about 0.03 electron. In our tests an imbalance of under 0.2 electron followed the gradient poorly. In a few test crystals an s electron was worth about +3.6 mm/s of shift, and a p electron −0.4.", "The remaining notes are on the crystal's structure and ground state.", "In r²SCAN, a gap as narrow as this crystal's is often half the real one, or less."]}, "run_times": {"this_property": ["r²SCAN single point with electric field gradients (8 atoms, 120 k-points): 31 s on 4 vCPUs (Intel Xeon).", "r²SCAN single point (8 atoms, 120 k-points): 24 s on 4 vCPUs (Intel Xeon).", "Together these used 3.7 vCPU-minutes."]}}